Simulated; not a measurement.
{"formula": "C14H18CdO12S2", "space_group": "P-1", "property": "band gap", "method": {"name": "HSE06, without phonons or spin–orbit coupling, but for the values that name the coupling", "program": "dft", "known_error": "In our tests on 150 semiconductors to which it gave 1 to 4 eV, HSE06 missed the measured gap by 0.3 eV on average, and was up to about 1 eV too narrow in ionic ones."}, "notes": ["Coordinates of k are in the reciprocal axes of the conventional cell."], "values": {"band_gap_eV": 3.68, "gap_type": "indirect", "valence_top_at": "zone-boundary point k = (0.5, −0.5, 0.5)", "conduction_bottom_at": "zone-boundary point k = (0.5, 0, 0)", "least_direct_gap_eV": 3.78, "least_direct_gap_at": "zone-boundary point k = (0.5, 0, 0)", "band_gap_with_spin_orbit_eV": 3.68}, "structure": {"cell": {"a": 5.673, "b": 6.899, "c": 11.709, "alpha": 94.99, "beta": 89.2, "gamma": 106.85}, "sites": [["Cd", "1a", 0, 0, 0], ["H", "2i", 0.0337, 0.6289, 0.8833], ["H", "2i", 0.0848, 0.7133, 0.2976], ["H", "2i", 0.1431, 0.2954, 0.1964], ["H", "2i", 0.1183, 0.6381, 0.5005], ["H", "2i", 0.0992, 0.1422, 0.5154], ["H", "2i", 0.1279, 0.0455, 0.7134], ["H", "2i", 0.3304, 0.4155, 0.9018], ["H", "2i", 0.3564, 0.6023, 0.7581], ["H", "2i", 0.4269, 0.646, 0.9443], ["C", "2i", 0.2625, 0.7465, 0.3397], ["C", "2i", 0.2816, 0.7023, 0.4519], ["C", "2i", 0.2759, 0.1697, 0.557], ["C", "2i", 0.2928, 0.1196, 0.6678], ["C", "2i", 0.4596, 0.2933, 0.3748], ["C", "2i", 0.4753, 0.8369, 0.2812], ["C", "2i", 0.5124, 0.745, 0.5042], ["O", "2i", 0.0842, 0.2924, 0.1178], ["O", "2i", 0.1902, 0.8342, 0.1103], ["O", "2i", 0.2572, 0.2486, 0.3271], ["O", "2i", 0.3307, 0.6243, 0.6754], ["O", "2i", 0.319, 0.5506, 0.8875], ["O", "2i", 0.3828, 0.1798, 0.9305], ["S", "2i", 0.4583, 0.9294, 0.1438]], "relaxed_in": "r²SCAN+rVV10", "starting_structure": "a measured one from the Crystallography Open Database"}, "ground_state": {"method": "r²SCAN+rVV10", "program": "dft", "energy_above_hull_meV_per_atom": 162, "band_gap_eV": 2.7, "magnetic_order": "none"}, "notes_on_the_results": {"notes": ["Spin–orbit coupling doesn't change the gap in r²SCAN on this structure, and so is taken not to change HSE06's.", "The remaining notes are on the crystal's structure and ground state.", "Its volume ends 7% smaller than in the measured structure from which it began. The calculation leaves out thermal and zero-point expansion."]}, "run_times": {"this_property": ["HSE06 single point with band energies (47 atoms, 24 k-points, bands at 4 k-points): 31 s on 32 vCPUs (AMD EPYC).", "r²SCAN single point, 2 runs (47 atoms): 11 s (24 k-points) and 21 s (100 k-points) on 16 vCPUs (AMD EPYC).", "r²SCAN single point with band energies, 3 runs (47 atoms, 24 k-points): from 13 s (bands at 15 k-points) to 15 s (bands at 60 k-points) on 16 vCPUs (AMD EPYC), summing to 43 s.", "r²SCAN+SOC single point with band energies (47 atoms, 24 k-points, with a search for the band edges over many further k-points): 23 s on 16 vCPUs (AMD EPYC).", "Together these used 43 vCPU-minutes.", "Of these, the runs added for a study of the band edges with spin–orbit coupling (methods run: r²SCAN, r²SCAN+SOC) used 26 vCPU-minutes.", "A calculation may also rest on runs that weren't added for it."]}}